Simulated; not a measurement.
{"reaction": "SiH2(CO) → SiH2 + CO", "what": "Loss of CO from carbonyldihydridosilicon as a neutral molecule, in the gas", "ligands": {"CO": "carbonyl"}, "about": "Each species is calculated as one uncharged molecule in vacuum, in its lowest form found, whatever its form in a real solid, liquid or vapour. Molecules are chosen to fill series, and some have never been made.", "series": ["Loss of CO from MH2(CO) as a neutral molecule, in the gas", "Loss of L from SiH2L as a neutral molecule, in the gas"], "method": {"program": "The DFT code, in Gaussian basis sets, with all electrons and scalar relativity (X2C).", "structures": "Shapes, conformers and spins were searched with the learned potential OrbMol-v2. The lowest few of each spin were then relaxed in PBE0-D3(BJ), which also gave the harmonic vibrations. That used x2c-TZVPPall on C and H, and the energies' basis on other atoms.", "energies": "Single points on those structures, each with a search for lower electronic states, in x2c-TZVPPall (quadruple zeta from K on) with added diffuse functions, and with no counterpoise correction. Open shells are unrestricted, and so is a singlet where that lowers it. Each species has the spin that is lowest in ωB97M-V, which is the main method. ωB97M(2) is a double hybrid.", "CCSD(T)": "On restricted Hartree–Fock orbitals, in x2c-TZVPPall, plus MP2's change on going to x2c-QZVPPall with added diffuse functions. Hf to Hg instead have cc-pwCVTZ-PP and cc-pwCVQZ-PP, with core potentials. The valence is correlated, with any shells just under it, and the rest is frozen. It isn't extrapolated to a complete basis.", "thermal_terms": "An ideal gas at 1 bar, of rigid rotors with PBE0-D3(BJ)'s unscaled harmonic vibrations. The entropy of modes under about 100 cm⁻¹ is damped by Grimme's formula. Only one conformer counts, so entropies and free energies of floppy molecules are rough. All the methods share these terms, and the spin–orbit shift.", "charges_and_bond_orders": "Intrinsic charges and spin populations come from the DFT code's own form of intrinsic atomic orbitals, and bond orders are Wiberg–Mayer indices in similar orbitals.", "spin_orbit_coupling": "Only degenerate radicals' first-order lowering is counted, from their PBE0 orbitals, or for a free atom from the DFT code's built-in PBE atom."}, "check_against_measurements": "This reaction counts as unchecked, as the check had too few cases like it. On 25 measured binding enthalpies of neutral ligands (mostly CO on transition metals, and amines and ethers on group 13), ωB97M-V is off by a mean of 13 kJ/mol (12%), and misses the marks that were set beforehand.", "check_of_the_search": "Of 139 random reactions that were searched again, with 2.5 times the effort and other random starts, 0 of 263 species and 2 of 32 saddles came out over 4 kJ/mol lower. The largest fall in a barrier was 41 kJ/mol (13%). The reaction enthalpies moved by a mean of 0.1 kJ/mol (0.04%). That leaves out 1 whose repeat hadn't ended.", "products_less_reactants": {"enthalpy_at_298_K_kJ_per_mol": {"ωB97M-V": 97.3, "PBE0-D3(BJ)": 137.1, "r²SCAN-D4": 151.3, "ωB97M(2)": 97.1, "CCSD(T)": 90.8}, "agreement": "The 5 values agree on its sign. They span 60 kJ/mol, or 62% of ωB97M-V's.", "its_parts_kJ_per_mol": {"ωB97M-V electronic energy": 106.4, "spin–orbit shift": 0.0, "PBE0-D3(BJ) zero-point energy": -14.3, "heating to 298 K": 5.1}, "PBE0-D3(BJ)_entropy_at_298_K_J_per_mol_K": 134, "ωB97M-V_Gibbs_energy_at_1_bar_kJ_per_mol": {"298 K": 57, "500 K": 30, "700 K": 4}, "D3(BJ)_dispersion's_part_of_PBE0's_value_kJ_per_mol": 4.1}, "the_broken_bond_in_PBE0-D3(BJ)": {"ligand": "CO", "distances_Å": {"Si–C": 1.867}, "bond_order": 1.16, "relaxed_force_constant_N_per_m": 211, "ligand's_intrinsic_charge_e": 0.08, "ligand's_Bader_charge_e": -0.37, "electronic_energy_to_part_the_unrelaxed_fragments_kJ_per_mol": 148, "their_relaxation_afterwards_kJ_per_mol": {"the rest": -2, "the ligand": -1}}, "ceilings_on_the_rate": {"method": "A rough ceiling, as no path was searched: the equilibrium constant, times the rate at which the two products would rejoin if every collision of hard spheres 5 Å across did so, and at most kT/h. A barrier to rejoining, a change of spin or the need to line up makes the real rate lower, perhaps by powers of ten. It's the forward rate alone, in the high-pressure limit, so a small molecule at a reactor's pressure can be far slower, and a surface far faster. The rates aren't checked against measurements, and an error of 10 kJ/mol changes one 8-fold at 300 °C. The methods share their entropies, whose error can be tenfold too, and isn't in the spread.", "200 °C": {"log10_of_the_rate_per_s": {"ωB97M-V": 6.2, "PBE0-D3(BJ)": 1.8, "r²SCAN-D4": 0.3, "ωB97M(2)": 6.3, "CCSD(T)": 7.0}, "spread_across_methods_in_powers_of_ten": 6.7, "in_ωB97M-V": {"set_by": "the products' parting", "ΔH_kJ_per_mol": 97, "log10_of_the_prefactor_of_exp(−ΔH/RT)_per_s": 16.9}}, "300 °C": {"log10_of_the_rate_per_s": {"ωB97M-V": 8.1, "PBE0-D3(BJ)": 4.4, "r²SCAN-D4": 3.1, "ωB97M(2)": 8.1, "CCSD(T)": 8.7}, "spread_across_methods_in_powers_of_ten": 5.5, "in_ωB97M-V": {"set_by": "the products' parting", "ΔH_kJ_per_mol": 96, "log10_of_the_prefactor_of_exp(−ΔH/RT)_per_s": 16.8}}, "400 °C": {"log10_of_the_rate_per_s": {"ωB97M-V": 9.3, "PBE0-D3(BJ)": 6.2, "r²SCAN-D4": 5.1, "ωB97M(2)": 9.3, "CCSD(T)": 9.8}, "spread_across_methods_in_powers_of_ten": 4.7, "in_ωB97M-V": {"set_by": "the products' parting", "ΔH_kJ_per_mol": 95, "log10_of_the_prefactor_of_exp(−ΔH/RT)_per_s": 16.7}}}, "species": [{"species": "SiH2(CO)", "name": "carbonyldihydridosilicon", "formula": "CH2OSi", "spin": "singlet", "starts_relaxed": {"by the learned potential": 32, "by DFT, until clearly higher": 3}, "in_PBE0-D3(BJ)": {"bonds_to_the_centre": [{"ligand": "H", "count": 2, "distances_Å": {"Si–H": 1.514}, "bond_order": 0.9, "relaxed_force_constant_N_per_m": 238, "ligand's_intrinsic_charge_e": -0.08}, {"ligand": "CO", "count": 1, "distances_Å": {"Si–C": 1.867}, "bond_order": 1.16, "relaxed_force_constant_N_per_m": 211, "ligand's_intrinsic_charge_e": 0.08}], "angles_degrees": {"C–Si–H": [86], "H–Si–H": [98]}, "centre's_charge_e": {"intrinsic": 0.08, "Bader": 1.58}, "dipole_moment_D": 0.47, "highest_filled_level_eV": -6.84, "orbital_gap_eV": 5.01, "zero_point_energy_kJ_per_mol": 58.1, "entropy_at_298_K_J_per_mol_K": 271, "strongest_harmonic_infrared_bands_[cm⁻¹,km/mol]": [[651, 13], [748, 8], [939, 61], [2082, 186], [2153, 633]], "atoms_Å": "Si 0.000 0.000 0.000; H -0.841 0.976 0.795; H 0.036 0.776 -1.300; C 1.461 1.044 0.510; O 2.425 1.523 0.867"}}, {"species": "SiH2", "name": "silylene", "formula": "H2Si", "spin": "singlet", "spins_tried": ["singlet", "triplet"], "starts_relaxed": {"by the learned potential": 14, "by DFT, until clearly higher": 6}, "in_PBE0-D3(BJ)": {"bonds_to_the_centre": [{"ligand": "H", "count": 2, "distances_Å": {"Si–H": 1.525}, "bond_order": 0.98, "relaxed_force_constant_N_per_m": 239, "ligand's_intrinsic_charge_e": -0.12}], "angles_degrees": {"H–Si–H": [91]}, "centre's_charge_e": {"intrinsic": 0.23, "Bader": 1.36}, "dipole_moment_D": 0.16, "highest_filled_level_eV": -6.89, "orbital_gap_eV": 3.77, "zero_point_energy_kJ_per_mol": 30.5, "entropy_at_298_K_J_per_mol_K": 208, "strongest_harmonic_infrared_bands_[cm⁻¹,km/mol]": [[1009, 74], [2042, 479]], "atoms_Å": "Si 0.000 0.000 0.000; H -1.239 -0.856 0.246; H 0.580 -1.053 -0.939"}}, {"species": "CO", "name": "carbon monoxide", "formula": "CO", "smiles": "[C-]#[O+]", "spin": "singlet"}], "run_times": ["search over shapes, conformers and spins, with the learned potential OrbMol-v2, 3 runs (2 to 5 atoms): 11 to 16 s each on 4 vCPUs (AMD EPYC, Intel Xeon).", "PBE0-D3(BJ) relaxations and vibrations, in the DFT code, 3 runs (2 to 5 atoms): 6 to 37 s each on 4 vCPUs (AMD EPYC, Intel Xeon).", "single points in four functionals, with PBE0's charges and bond orders, in the DFT code, 3 runs (2 to 5 atoms): 9 to 21 s each on 4 vCPUs (AMD EPYC).", "CCSD(T) in a triple-zeta basis, and MP2 in a quadruple-zeta one, in the DFT code, 3 runs (2 to 5 atoms): 3 to 10 s each on 4 vCPUs (AMD EPYC).", "PBE0-D3(BJ) single points of the two unrelaxed fragments, in the DFT code (3 atoms): 8 s on 4 vCPUs (AMD EPYC)."]}